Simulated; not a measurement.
{"formula": "NaHg2IO6", "space_group": "R-3", "property": "effective masses", "method": {"name": "r²SCAN without spin–orbit coupling or phonons, as the bare bands' conductivity masses, averaged over each edge's carriers at 300 K", "program": "The DFT code and BoltzTraP2 26.3.1"}, "notes": ["A carrier's mass is the harmonic mean over directions.", "The distance to the next band is the least at one k-point, among the states within 0.1 eV of the edge.", "Spin–orbit coupling on its heavy atoms can change the masses markedly."], "caution": "Some of these results are doubtful; see the notes after them.", "structure": {"cell": {"a": 5.659, "c": 14.117}, "sites": [["Na", "3a", 0, 0, 0], ["Hg", "6c", 0, 0, 0.2504], ["I", "3b", 0, 0, 0.5], ["O", "18f", 0.033, 0.2871, 0.5778]], "relaxed_in": "r²SCAN", "starting_structure": "a calculated one from the Alexandria database"}, "values": {"electron_mass_mₑ": 0.32, "electron_masses_by_direction_mₑ": {"in the ab plane": 0.3, "along c": 0.37}, "electron_density_of_states_mass_mₑ": 0.31, "effective_density_of_conduction_states_at_300_K_per_cm3": 4.3e+18, "conduction_bottom_at": "Γ", "distance_to_the_next_conduction_band_eV": 2.31, "hole_mass_mₑ": 2.5, "hole_masses_by_direction_mₑ": {"in the ab plane": 2.1, "along c": 3.8}, "hole_density_of_states_mass_mₑ": 3.9, "effective_density_of_valence_states_at_300_K_per_cm3": 2e+20, "valence_top_at": "Γ", "distance_to_the_next_valence_band_eV": 0.0}, "ground_state": {"method": "r²SCAN", "program": "dft", "energy_above_hull_meV_per_atom": 0, "magnetic_order": "none"}, "notes_on_the_results": {"notes": ["Two bands meet at the valence top, to within 5 meV.", "The gap of these bands, 1.07 eV, is well under HSE06's with spin–orbit coupling, 2.02, so a light band's mass is probably too light.", "The remaining notes are on the crystal's structure and ground state.", "At its size, the gap in r²SCAN is typically 20 to 40% too narrow, by our tests, and can be under half the real one."], "on_the_method": {"known_error": "These bands' gap is far from HSE06's, which our tests don't cover, and a light band's mass can then be off by a factor of two or more."}}, "run_times": {"this_property": ["r²SCAN single point with band energies, 3 runs (10 atoms, 4×4×4 k-mesh): from 18 s (bands at 74 k-points) to 23 s (bands at 108 k-points) on 4 vCPUs (Intel Xeon), summing to 61 s.", "r²SCAN single point with band energies, 3 runs (10 atoms, 4×4×4 k-mesh): from 7 s (bands at 183 k-points) to 9 s (bands at 320 k-points) on 16 vCPUs (Intel Xeon), summing to 24 s.", "BoltzTraP2, band interpolation and Boltzmann transport (10 atoms, 3 bands, 430 irreducible k-points): 17 s on 4 vCPUs (AMD EPYC).", "Together these used 12 vCPU-minutes."]}}